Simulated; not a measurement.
{"formula": "Sn2SeS3", "space_group": "Pm", "property": "spin–orbit splittings at the band edges", "method": {"name": "r²SCAN with spin–orbit coupling", "program": "dft", "known_error": "In our tests on 11 semiconductors with no atom heavier than tellurium, r²SCAN's split-off energies were typically 5% under the measured ones (in Carrier and Wei, arXiv:cond-mat/0403409), while its gaps are usually too narrow, and its spin splittings have had only one test against measurement (Sakano et al., arXiv:1205.3005)."}, "notes": ["The bands, and so the gap, were made self-consistent with spin–orbit coupling, with no atom moved.", "Coordinates of k are in the reciprocal axes of the conventional cell.", "The remaining notes are on the crystal's structure and ground state.", "The gap in r²SCAN+rVV10 is typically 20 to 30% too narrow, by our tests."], "structure": {"cell": {"a": 6.049, "b": 3.703, "c": 6.408, "beta": 89.96}, "sites": [["Sn", "1a", 0, 0, 0], ["Sn", "1b", 0.003, 0.5, 0.4965], ["Se", "1a", 0.7362, 0, 0.664], ["S", "1a", 0.2435, 0, 0.3305], ["S", "1b", 0.2413, 0.5, 0.8322], ["S", "1b", 0.7616, 0.5, 0.1664]], "relaxed_in": "r²SCAN+rVV10", "starting_structure": "a calculated one from the Open Quantum Materials Database"}, "values": {"r²SCAN_gap_without_the_coupling_eV": 1.35, "r²SCAN_gap_with_the_coupling_eV": 1.32, "valence_top_at": "near k = (0, 0.01, 0.5)", "conduction_bottom_at": "near k = (0.31, 0.5, −0.48)", "valence_spin_splitting_meV": 9, "valence_spin_splitting_coefficient_α_eV_Å": 0.38, "conduction_spin_splitting_meV": 2}, "ground_state": {"method": "r²SCAN+rVV10", "program": "dft", "energy_above_hull_meV_per_atom": 6, "magnetic_order": "none"}, "notes_on_the_results": {"notes": ["Without the coupling, neither edge is a threefold level that lies clear of the other bands, so no split-off energy is given.", "Spins at the valence edge: the band's two branches lie 9.0 meV apart. The edge lies 0.012 Å⁻¹ from the zone-boundary point k = (0, 0, 0.5), where time reversal makes them meet, and 2.6 meV higher than the band there. Near that point they part by 2αk, with a linear coefficient α of 0.38 eV Å along [0 1 0] and next to nothing across it. The spins keep mostly to one axis, along [0 0 1]. Their component along it makes up 100% of their squared length, with each direction of k weighted by its splitting squared. Rashba's pattern makes up 47% of the spins' squared length, with the same weights.", "Spins at the conduction edge: the band's two branches lie 2.1 meV apart. The edge lies 0.196 Å⁻¹ from the zone-boundary point k = (0.5, 0.5, 0.5), where time reversal makes them meet, and 63 meV lower than the band there. That is more than the splitting, so the edge has been moved by something else, and no linear coefficient describes it. Close to that point the band's branches part by 2αk, with α of 0.07 eV Å along [0 1 0] and next to nothing across it, which doesn't count as the edge's."]}, "run_times": {"this_property": ["r²SCAN single point, 2 runs (6 atoms): 8 s (60 k-points) and 14 s (240 k-points) on 4 vCPUs (AMD EPYC).", "r²SCAN single point with band energies, 3 runs (6 atoms, 60 k-points): from 13 s (bands at 45 k-points) to 19 s (bands at 139 k-points) on 4 vCPUs (AMD EPYC), summing to 46 s.", "r²SCAN+SOC single point with band energies (6 atoms, 60 k-points, with a search for the band edges over many further k-points): 32 s on 16 vCPUs (Intel Xeon).", "Together these used 13 vCPU-minutes."]}}